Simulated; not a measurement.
{"formula": "LaBiCu2O2S2", "space_group": "P4mm", "property": "large polarons", "method": {"name": "r²SCAN, by Fröhlich's model and Feynman's solution of it, from the band masses, the Born charges and the vibrations at Γ", "program": "dft", "known_error": "In our tests on six simple semiconductors and halides, the electrons' coupling lay within 20% of the value that follows from measurements in five (listed by Devreese, arXiv:cond-mat/0004497) and was half of it in CuCl (whose measured phonon we took from memory), and holes, edges of d or f bands and compounds of Pb, Bi or Po weren't tested."}, "notes": ["Spin–orbit coupling is left out. Where an edge is made of the levels of Bi, other than s levels, it can change that carrier's mass severalfold, and the other values change with the mass.", "Masses are in electron masses, at the polar phonons' energy from each band edge, and α is the Fröhlich coupling. The model leaves out short-range forces, which can trap a carrier whatever its α.", "The remaining notes are on the crystal's structure and ground state.", "r²SCAN binds monovalent Cu in oxides too weakly against divalent Cu and the metal, by about 0.1 eV for each Cu atom in our test against measurement. So it makes Cu₂O unstable against CuO and Cu, though the real one is stable.", "The ground state's two gaps alone don't show whether spin–orbit coupling has inverted the bands.", "r²SCAN puts Cu's and Ag's filled d levels too high, so such a compound's gap is typically 0.6 to 1.1 eV too narrow, and can close.", "With spin–orbit coupling a gap in r²SCAN is usually too narrow, unless the bands are inverted, so it needn't be nearer the real one than the gap without."], "caution": "Some of these results are doubtful; see the notes after them.", "structure": {"cell": {"a": 3.924, "c": 8.579}, "sites": [["La", "1a", 0, 0, 0], ["Bi", "1b", 0.5, 0.5, 0.2965], ["Cu", "2c", 0.5, 0, 0.6567], ["O", "2c", 0.5, 0, 0.1614], ["S", "1a", 0, 0, 0.5071], ["S", "1b", 0.5, 0.5, 0.8286]], "relaxed_in": "r²SCAN", "starting_structure": "a calculated one from the Open Quantum Materials Database"}, "values": {"electron_frohlich_coupling": 1.03, "electron_polaron_binding_meV": 37, "electron_polaron_mass_m_e": 0.37, "hole_frohlich_coupling": 2.85, "hole_polaron_binding_meV": 104, "hole_polaron_mass_m_e": null, "mean_longitudinal_polar_phonon_meV": 35}, "ground_state": {"method": "r²SCAN", "program": "dft", "energy_above_hull_meV_per_atom": 2, "magnetic_order": "none"}, "notes_on_the_results": {"notes": ["ε∞ is 8.62 and ε₀ is 37.0, and 1/ε∞ − 1/ε₀, as a mean over directions, is 0.0881. The longitudinal polar modes that screen most lie between 12 and 63 meV. One mean stands for them only roughly.", "Electrons, at Z: the conductivity mass is 0.30, and α uses ⟨√m⟩² = 0.33. Summed over the polar modes, α is 1.03, and with a mean phonon of 35 meV the length √(ħ/2mω) is 18.3 Å. The polaron is bound by 36.6 meV, and its mass is 0.37. With the band's anisotropy, the coupling adds to the polaron's mass, to first order, as α = 1.17 would in a round band. By direction and band, the masses run from about 0.22 to 0.92 or more, so one mass stands for them only roughly.", "Holes, at Γ: the conductivity mass is 2.0, and α uses ⟨√m⟩² = 2.5, over 2 bands. Summed over the polar modes, α is 2.85, and with a mean phonon of 35 meV the length √(ħ/2mω) is 6.6 Å. The polaron is bound by 104 meV, and its mass is 4.4. With the band's anisotropy, the coupling adds to the polaron's mass, to first order, as α = 3.71 would in a round band. The bands' mixing, which is left out, would make the polaron heavier. By direction and band, the masses run from about 0.69 to 31 or more, so one mass stands for them only roughly. The band is no ellipsoid, and by a rough estimate its warping could change the polaron's mass by over a fifth. So the polaron's mass counts as no value. Another valley at R, 0.14 eV further from the gap, is left out. At Z the valence bands are within 0.03 eV of this edge, which a parabola with that conductivity mass wouldn't be, so the holes' values are rough.", "Each band within 0.12 eV of an edge is calculated out to 0.4 Å⁻¹ from it, and interpolated smoothly between the calculated directions. The conductivity mass is from the carriers' mean squared speed in those bands, by Boltzmann's weights. Their kT is set to two fifths of the phonons' energy, so that a parabolic band's current would be carried at that energy.", "For the coupling and the range of masses, a band is taken as a parabola in each direction, which understates α and the polaron's mass where it flattens further out. Where it doesn't reach the phonons' energy, the parabola is fitted where it comes nearest to that, and is rough. In the coupling, a split-off band counts by its Boltzmann factor at 300 K, or is left out if it's over 0.04 eV away and flat in some direction. A polaron's mass is the conductivity mass times the factor that Feynman's whole solution gives for the ellipsoid that best fits its band.", "With so narrow a calculated gap, ε∞ and a light band's mass can be far off, and the polarons' values with them.", "Spin–orbit coupling may invert the bands, and these values, which leave it out, could then be far off."]}, "run_times": {"this_property": ["r²SCAN DFPT Γ-point phonons, permittivity and Born charges with their ground state (8 atoms, 294 k-points, further k-points of its own for the field's response): 53 s on 16 vCPUs (AMD EPYC).", "r²SCAN single point with band energies, 5 runs (8 atoms, 192 k-points): from 10 s (bands at 4 k-points) to 17 s (bands at 49 k-points) on 4 vCPUs (AMD EPYC), summing to 69 s.", "r²SCAN single point with band energies (8 atoms, 192 k-points, bands at 169 k-points): 44 s on 4 vCPUs (Intel Xeon).", "Together these used 22 vCPU-minutes."]}}